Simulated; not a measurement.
{"formula": "Bi11Co2O20", "space_group": "P1", "property": "electric field gradients and quadrupole couplings", "method": {"name": "r²SCAN+U (U = 2.3 eV on Co)", "program": "dft", "known_error": "In our tests on 74 crystals, none a known magnet or with a U, 83 quadrupole couplings lay typically 10% from the measured ones, but small ones can be far off, and in four salts with nearly degenerate d orbitals Fe's Mössbauer splittings were mostly 1.6 to 3 times too large."}, "notes": ["The gradients are for atoms at rest. Vzz is the tensor's principal value of largest size. A coupling is the size of eQVzz/h, for the isotope's tabulated quadrupole moment Q (Stone, IAEA, INDC(NDS)-0833, 2021, and for Bi arXiv:2503.19488). A site's number counts its element's sites in the structure's order. The gradients are calculated with harder PAW data than usual, which can change the gradients at elements other than Bi by about a tenth.", "Spin–orbit coupling is left out, which can move the gradients at and beside Bi. In our tests it moved some heavy elements' by next to nothing, and Bi's in Bi₂Se₃ by over half.", "The gradients are those of the magnetic state, whose order, uneven filling of the orbitals or slight distortion can give a site a gradient or an asymmetry that the structure's symmetry forbids. Where it makes a site's atoms differ, the largest is given. An NQR line leaves out the hyperfine field of that order, which would split it.", "The remaining notes are on the crystal's structure and ground state.", "In our tests on oxides, the gap in r²SCAN with a U missed measured ones by 0.5 eV on average, and was about as often too wide as too narrow.", "r²SCAN+U can choose the wrong magnetic order, or give one to a crystal that really has none."], "caution": "Some of these results are doubtful; see the notes after them.", "values": {"sites": {"Bi1": {"Vzz_1e21_V_per_m2": -54.4, "asymmetry": 0.33, "Vzz_axis": "at 38° to its shortest bond (to O)", "isotope": "209Bi", "quadrupole_coupling_size_MHz": 555, "highest_NQR_line_MHz": 91.7}, "Bi2": {"Vzz_1e21_V_per_m2": -66.8, "asymmetry": 0.19, "Vzz_axis": "at 19° to its shortest bond (to O)", "isotope": "209Bi", "quadrupole_coupling_size_MHz": 682, "highest_NQR_line_MHz": 113}, "Bi3": {"Vzz_1e21_V_per_m2": -62.3, "asymmetry": 0.04, "Vzz_axis": "at 20° to its shortest bond (to O)", "isotope": "209Bi", "quadrupole_coupling_size_MHz": 636, "highest_NQR_line_MHz": 106}, "Bi4": {"Vzz_1e21_V_per_m2": -69.8, "asymmetry": 0.36, "Vzz_axis": "at 27° to its shortest bond (to O)", "isotope": "209Bi", "quadrupole_coupling_size_MHz": 712, "highest_NQR_line_MHz": 117}, "Bi5": {"Vzz_1e21_V_per_m2": -62.8, "asymmetry": 0.43, "Vzz_axis": "at 43° to its shortest bond (to O)", "isotope": "209Bi", "quadrupole_coupling_size_MHz": 641, "highest_NQR_line_MHz": 105}, "Bi6": {"Vzz_1e21_V_per_m2": -58.2, "asymmetry": 0.11, "Vzz_axis": "at 21° to its shortest bond (to O)", "isotope": "209Bi", "quadrupole_coupling_size_MHz": 594, "highest_NQR_line_MHz": 98.9}, "Bi7": {"Vzz_1e21_V_per_m2": -51.0, "asymmetry": 0.1, "Vzz_axis": "at 23° to its shortest bond (to O)", "isotope": "209Bi", "quadrupole_coupling_size_MHz": 520, "highest_NQR_line_MHz": 86.6}, "Bi8": {"Vzz_1e21_V_per_m2": -63.6, "asymmetry": 0.18, "Vzz_axis": "at 17° to its shortest bond (to O)", "isotope": "209Bi", "quadrupole_coupling_size_MHz": 649, "highest_NQR_line_MHz": 108}, "Bi9": {"Vzz_1e21_V_per_m2": -58.6, "asymmetry": 0.25, "Vzz_axis": "at 35° to its shortest bond (to O)", "isotope": "209Bi", "quadrupole_coupling_size_MHz": 598, "highest_NQR_line_MHz": 99.2}, "Bi10": {"Vzz_1e21_V_per_m2": -51.6, "asymmetry": 0.36, "Vzz_axis": "at 28° to its shortest bond (to O)", "isotope": "209Bi", "quadrupole_coupling_size_MHz": 526, "highest_NQR_line_MHz": 86.7}, "Bi11": {"Vzz_1e21_V_per_m2": -53.3, "asymmetry": 0.36, "Vzz_axis": "at 36° to its shortest bond (to O)", "isotope": "209Bi", "quadrupole_coupling_size_MHz": 544, "highest_NQR_line_MHz": 89.7}, "Co1": {"Vzz_1e21_V_per_m2": 10.3, "asymmetry": 0.81, "isotope": "59Co", "quadrupole_coupling_size_MHz": 104, "highest_NQR_line_MHz": 20.8}, "Co2": {"Vzz_1e21_V_per_m2": 5.58, "asymmetry": 0.93, "isotope": "59Co", "quadrupole_coupling_size_MHz": 56.6, "highest_NQR_line_MHz": 11.0}, "O1": {"Vzz_1e21_V_per_m2": -6.74, "asymmetry": 0.08, "isotope": "17O", "quadrupole_coupling_size_MHz": 4.17, "highest_NQR_line_MHz": 1.25}, "O2": {"Vzz_1e21_V_per_m2": 5.25, "asymmetry": 0.25, "isotope": "17O", "quadrupole_coupling_size_MHz": 3.25, "highest_NQR_line_MHz": 0.963}, "O3": {"Vzz_1e21_V_per_m2": 6.18, "asymmetry": 0.83, "isotope": "17O", "quadrupole_coupling_size_MHz": 3.83, "highest_NQR_line_MHz": 1.04}, "O4": {"Vzz_1e21_V_per_m2": -7.75, "asymmetry": 0.83, "isotope": "17O", "quadrupole_coupling_size_MHz": 4.79, "highest_NQR_line_MHz": 1.3}, "O5": {"Vzz_1e21_V_per_m2": -5.95, "asymmetry": 0.97, "isotope": "17O", "quadrupole_coupling_size_MHz": 3.68, "highest_NQR_line_MHz": 0.979}, "O6": {"Vzz_1e21_V_per_m2": 5.64, "asymmetry": 0.81, "isotope": "17O", "quadrupole_coupling_size_MHz": 3.49, "highest_NQR_line_MHz": 0.953}, "O7": {"Vzz_1e21_V_per_m2": 4.78, "asymmetry": 0.4, "isotope": "17O", "quadrupole_coupling_size_MHz": 2.96, "highest_NQR_line_MHz": 0.862}, "O8": {"Vzz_1e21_V_per_m2": 6.63, "asymmetry": 0.77, "isotope": "17O", "quadrupole_coupling_size_MHz": 4.11, "highest_NQR_line_MHz": 1.13}, "O9": {"Vzz_1e21_V_per_m2": -3.22, "asymmetry": 0.78, "isotope": "17O", "quadrupole_coupling_size_MHz": 1.99, "highest_NQR_line_MHz": 0.546}, "O10": {"Vzz_1e21_V_per_m2": -4.75, "asymmetry": 0.26, "isotope": "17O", "quadrupole_coupling_size_MHz": 2.94, "highest_NQR_line_MHz": 0.871}, "O11": {"Vzz_1e21_V_per_m2": -6.79, "asymmetry": 0.19, "isotope": "17O", "quadrupole_coupling_size_MHz": 4.2, "highest_NQR_line_MHz": 1.25}, "O12": {"Vzz_1e21_V_per_m2": -2.71, "asymmetry": 0.73, "isotope": "17O", "quadrupole_coupling_size_MHz": 1.68, "highest_NQR_line_MHz": 0.464}, "O13": {"Vzz_1e21_V_per_m2": 5.75, "asymmetry": 0.81, "isotope": "17O", "quadrupole_coupling_size_MHz": 3.56, "highest_NQR_line_MHz": 0.97}, "O14": {"Vzz_1e21_V_per_m2": -2.36, "asymmetry": 0.92, "isotope": "17O", "quadrupole_coupling_size_MHz": 1.46, "highest_NQR_line_MHz": 0.391}, "O15": {"Vzz_1e21_V_per_m2": 5.9, "asymmetry": 0.68, "isotope": "17O", "quadrupole_coupling_size_MHz": 3.65, "highest_NQR_line_MHz": 1.02}, "O16": {"Vzz_1e21_V_per_m2": 7.21, "asymmetry": 0.61, "isotope": "17O", "quadrupole_coupling_size_MHz": 4.46, "highest_NQR_line_MHz": 1.26}, "O17": {"Vzz_1e21_V_per_m2": 5.51, "asymmetry": 0.78, "isotope": "17O", "quadrupole_coupling_size_MHz": 3.41, "highest_NQR_line_MHz": 0.936}, "O18": {"Vzz_1e21_V_per_m2": 5.95, "asymmetry": 0.7, "isotope": "17O", "quadrupole_coupling_size_MHz": 3.68, "highest_NQR_line_MHz": 1.02}, "O19": {"Vzz_1e21_V_per_m2": 6.66, "asymmetry": 0.67, "isotope": "17O", "quadrupole_coupling_size_MHz": 4.12, "highest_NQR_line_MHz": 1.15}, "O20": {"Vzz_1e21_V_per_m2": -5.76, "asymmetry": 0.37, "isotope": "17O", "quadrupole_coupling_size_MHz": 3.57, "highest_NQR_line_MHz": 1.04}}}, "structure": {"cell": {"a": 9.008, "b": 8.832, "c": 8.599, "alpha": 108.86, "beta": 108.87, "gamma": 110.3}, "sites": [["Bi", "1a", 0, 0, 0], ["Bi", "1a", -0.0145, 0.6416, 0.3332], ["Bi", "1a", 0.1562, 0.1452, 0.6903], ["Bi", "1a", 0.1989, 0.5405, 0.0539], ["Bi", "1a", 0.2898, 0.8361, 0.8247], ["Bi", "1a", 0.3659, 0.0434, 0.3891], ["Bi", "1a", 0.6208, 0.6672, -0.0008], ["Bi", "1a", 0.6521, 0.8225, 0.477], ["Bi", "1a", 0.701, 0.1889, 0.8816], ["Bi", "1a", 0.8025, 0.4956, 0.6784], ["Bi", "1a", 0.8578, 0.1871, 0.3398], ["Co", "1a", 0.345, 0.4348, 0.5166], ["Co", "1a", 0.5001, 0.3642, 0.2126], ["O", "1a", 0.1053, 0.9522, 0.8012], ["O", "1a", 0.1248, 0.221, 0.4245], ["O", "1a", 0.141, 0.7069, 0.9349], ["O", "1a", 0.0853, 0.604, 0.5613], ["O", "1a", 0.2385, 0.7121, 0.3091], ["O", "1a", 0.2569, 0.9856, 0.5777], ["O", "1a", 0.3549, 0.4227, 0.3047], ["O", "1a", 0.3963, 0.5978, 0.7572], ["O", "1a", 0.4477, 0.353, -0.0106], ["O", "1a", 0.5078, 0.3455, 0.5995], ["O", "1a", 0.4907, 0.7382, 0.1733], ["O", "1a", 0.501, 0.1651, 0.2135], ["O", "1a", 0.6155, 0.0754, 0.5494], ["O", "1a", 0.7181, 0.5681, 0.3886], ["O", "1a", 0.7495, 0.9651, 0.0706], ["O", "1a", 0.7821, 0.7239, 0.8169], ["O", "1a", 0.8597, 0.45, 0.9216], ["O", "1a", 0.8707, 0.9553, 0.4428], ["O", "1a", 0.8812, 0.0972, 0.8335], ["O", "1a", 0.8989, 0.3446, 0.1873]], "relaxed_in": "r²SCAN+U (U = 2.3 eV on Co)", "starting_structure": "a calculated one from the Materials Project"}, "ground_state": {"method": "r²SCAN+U", "program": "dft", "energy_above_hull_meV_per_atom": 53, "magnetic_order": "ferrimagnetic", "kind_of_order_is_decided_in_this_method": false}, "notes_on_the_results": {"notes": ["By Löwdin's projections, Bi2's p orbital along the axis of Vzz holds 0.68 electrons, and the two across it 0.53 each on average; Bi4's p orbital along the axis of Vzz holds 0.72 electrons, and the two across it 0.53 each on average; Bi8's p orbital along the axis of Vzz holds 0.66 electrons, and the two across it 0.52 each on average. These counts move charge from anions to cations, so they compare only between sites with like neighbours, and to about 0.03 electron. In our tests an imbalance of under 0.2 electron followed the gradient poorly.", "Where the asymmetry is near 1, Vzz's sign and axis say little.", "The remaining notes are on the crystal's structure and ground state.", "The crystal's relaxation moved far from the starting structure.", "The magnetic order is undecided, since the lowest states are too close to rank with confidence.", "The gap depends on the order: in r²SCAN+U and on the same k-points, another state, with opposed spins and no net moment, has a gap that is 0.08 eV wider.", "The electrons with a U may settle in several states, and this is the lowest that a search found in this cell."]}, "run_times": {"this_property": ["r²SCAN+U single point with electric field gradients (33 atoms, 96 k-points, spin-polarised, 800 eV cutoff): 15 min on 16 vCPUs (AMD EPYC).", "r²SCAN+U single point (33 atoms, 96 k-points, spin-polarised): 7.2 min on 16 vCPUs (Intel Xeon).", "Together these used 6.0 vCPU-hours."]}}